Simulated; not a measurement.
{"formula": "LiBiNpS4", "space_group": "Imma", "property": "relaxed structure and formation energy", "method": {"name": "r²SCAN+rVV10", "program": "dft", "known_error": "On compounds of Pa to Cm in our tests, with or without rVV10, it missed over 50 measured formation enthalpies by 0.07 to 0.08 eV per atom and 147 volumes by 2.2% on average."}, "notes": ["A learned potential took the relaxation's first steps, and DFT finished it. No distortion of lower symmetry was looked for, except any that an order of spins or orbitals brings, so the crystal may be unstable against one.", "The values with spin–orbit coupling rest on a further run, with no atom moved and the spins started along c. All the others leave it out. With Pa to Cm we haven't tested the coupling's effect on the formation energy against measurement, and it can differ much between functionals and between programs.", "The hull is built from a list of measured and predicted phases of these elements, in the same method. Most of those were relaxed by a learned potential and then loosely by DFT, which in a few left the potential's cell as it was.", "In our tests the cohesive energies of Th to Cm missed by up to 1 eV per atom.", "Without spin–orbit coupling, which lowers free atoms of Tl, Pb, Bi and Po, the cohesive energy is too high.", "A label such as S1 counts that element's sites, in the structure's order.", "The formation energy is relative to bcc Li, rhombohedral Bi, α-Np and orthorhombic S₈.", "Our list of phases has no other structure of this formula, so none was compared.", "A partly filled 5f shell has several states in r²SCAN, and a calculation can end in one that is up to 0.1 eV per atom above the lowest, with another gap and another ranking of the magnetic orders.", "The moments on neptunium are the spins alone, without the orbital moment, which opposes the spin and is usually as large or larger. The real moments on neptunium, and their order, may be quite different, or they may vanish.", "Neptunium has no stable isotope, so this crystal is radioactive.", "r²SCAN+rVV10 can choose the wrong magnetic order, or give one to a crystal that really has none."], "structure": {"cell": {"a": 7.908, "b": 8.015, "c": 11.289}, "sites": [["Li", "4e", 0, 0.25, 0.6274], ["Bi", "4c", 0.25, 0.25, 0.25], ["Np", "4a", 0, 0, 0], ["S", "8h", 0, 0.0019, 0.2367], ["S", "8i", 0.2328, 0.25, 0.0015]], "relaxed_in": "r²SCAN+rVV10", "before_relaxation": {"source": "a calculated one from the Alexandria database", "space_group": "Imma", "cell": {"a": 8.021, "b": 8.027, "c": 11.332}, "sites": [["Li", "4e", 0, 0.25, 0.626], ["Bi", "4c", 0.25, 0.25, 0.25], ["Np", "4a", 0, 0, 0], ["S", "8h", 0, 0.0021, 0.2358], ["S", "8i", 0.2279, 0.25, 0.0004]]}}, "values": {"formation_energy_eV_per_atom": -1.269, "energy_above_hull_meV_per_atom": 21, "cohesive_energy_eV_per_atom": 4.33, "band_gap_eV": 0.78, "gap_is_direct": false, "least_direct_gap_eV": 0.85, "density_g_per_cm3": 5.39, "volume_Å3_per_atom": 25.56, "magnetic_order": "antiferromagnetic", "kind_of_order_is_decided_in_this_method": true, "net_moment_μB_per_formula_unit": 0.0, "formation_energy_with_spin_orbit_eV_per_atom": -1.213, "band_gap_with_spin_orbit_eV": 0.76, "dimensions_of_bonding": 3, "is_polar": false, "nearest_neighbours_Å": {"Li–S": 2.54, "Np–S": 2.67, "Bi–S": 2.81}, "neighbours": {"Li": "4 S (2 at 2.54 and 2 at 2.57 Å) [LiS₄ tetrahedron]", "Bi": "6 S at 2.81 Å [BiS₆ octahedron, angles 85 to 95°]", "Np": "6 S (2 at 2.67 and 4 at 2.72 Å) [NpS₆ octahedron, angles 85 to 95°]", "S1": "1 Li at 2.54 Å, 1 Np at 2.67 Å and 2 Bi at 2.81 Å", "S2": "1 Li at 2.57 Å, 2 Np at 2.72 Å and 1 Bi at 2.81 Å"}, "shortest_distances_of_other_pairs_Å": {"Bi–Bi": 3.95, "Bi–Np": 3.99}, "lowest_mixture_of_other_formulas": [{"formula": "LiBiS2", "space_group": "R-3m", "share_of_atoms": 0.571, "formation_energy_eV_per_atom": -0.868, "structure_is_from": "the Materials Project"}, {"formula": "Np3S5", "space_group": "Pnma", "share_of_atoms": 0.286, "formation_energy_eV_per_atom": -2.07, "structure_is_from": "the Materials Project"}, {"formula": "NpS3", "space_group": "P2_1/m", "share_of_atoms": 0.143, "formation_energy_eV_per_atom": -1.421, "structure_is_by_analogy": true}], "energy_above_that_mixture_meV_per_atom": 21}, "notes_on_the_results": {"notes": ["Through its 4 S, Li shares corners with 6 Bi and 6 Np. Through its 6 S, Bi shares edges with 2 Bi and 4 Np, and corners with 6 Li. Through its 6 S, Np shares edges with 4 Bi and 2 Np, and corners with 6 Li.", "Its gap is called direct or indirect in the zone of the magnetic cell, which is twice as large as the crystal's primitive cell and folds its bands. r²SCAN puts the filled 5f levels of neptunium too high and the empty ones too low, so the real gap may be much wider than r²SCAN's.", "Spin–orbit coupling changes the gap by at most a third, and on average narrows the direct gaps by under a third of the least one, so the bands are taken not to be inverted by it."]}, "run_times": {"relaxation_and_ground_state": ["The learned potential PET-OMat, first guess at the structure, which DFT may not use (14 atoms): 6 s on 4 vCPUs (AMD EPYC).", "r²SCAN+rVV10 single point, 4 runs (14 atoms): from 18 s (45 k-points, light settings) to 48 s (48 k-points, spin-polarised, light settings) on 4 vCPUs (AMD EPYC), summing to 2.4 min.", "r²SCAN+rVV10 single point, 10 runs (spin-polarised): from 25 s (14 atoms, 45 k-points, light settings) to 8.9 min (28 atoms, 64 k-points) on 16 vCPUs (Intel Xeon), summing to 22 min.", "r²SCAN+rVV10 relaxation, 2 runs (spin-polarised, 5 steps): 2.3 min (14 atoms, 72 k-points) and 6.3 min (28 atoms, 30 k-points) on 16 vCPUs (Intel Xeon).", "r²SCAN+rVV10 single point with band energies, 3 runs (28 atoms, spin-polarised): from 3.8 min (24 k-points, bands at 12 k-points) to 13 min (64 k-points, bands at 68 k-points) on 16 vCPUs, summing to 27 min.", "r²SCAN+rVV10+SOC single point with band energies, 2 runs (28 atoms, 24 k-points): 47 min (bands at 12 k-points) and 89 min (with a search for the band edges over many further k-points) on 16 vCPUs (Intel Xeon).", "Together these used 52 vCPU-hours."]}}